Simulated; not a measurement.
{"formula": "Zn2MoO4(TeO3)", "space_group": "P2_1", "property": "the band gap in the modified Becke–Johnson potential, a semilocal stand-in for a hybrid", "method": {"name": "the mBJ potential, starting from the crystal as relaxed in r²SCAN", "program": "VASP 6.6.1", "run_in": "mBJ", "in_general": "Tran and Blaha's potential (2009) is made for gaps. It is self-consistent on the ground state's structure and magnetic order, without spin–orbit coupling. In our tests against measured gaps, it erred by 0.2 eV without bias for 29 common s–p semiconductors, where r²SCAN was 0.55 too low. mBJ averaged 0.7 too low for wide-gap insulators, 0.4 for empty d shells and 1.3 for copper(I). Open d shells can be far off. VASP gives the potential and its levels, and our own scripts find the band edges.", "caveats": ["The authors of mBJ fitted its two parameters to the measured band gaps of 23 solids, and this crystal may have been among them."]}, "structure": {"cell": {"a": 5.163, "b": 8.43, "c": 7.267, "beta": 99.53}, "sites": [["Zn", "2a", 0.0233, 0, 0.2616], ["Zn", "2a", 0.4476, 0.176, 0.9859], ["Mo", "2a", 0.4227, 0.67, 0.4832], ["Te", "2a", 0.0141, 0.8886, 0.8574], ["O", "2a", 0.1882, 0.346, 0.954], ["O", "2a", 0.2057, 0.6972, 0.8689], ["O", "2a", 0.2212, 0.5204, 0.5522], ["O", "2a", 0.2454, 0.8484, 0.4473], ["O", "2a", 0.2522, 0.9891, 0.0487], ["O", "2a", 0.2872, 0.1935, 0.3453], ["O", "2a", 0.4966, 0.1096, 0.7337]], "relaxed_in": "r²SCAN", "starting_structure": "a measured one from the Crystallography Open Database"}, "values": {"band_gap_in_mBJ_in_eV": 3.96, "excess_of_the_least_direct_gap_over_the_band_gap_in_mBJ_in_eV": 0.03}, "notes_on_the_results": {"notes": ["Band gap in mBJ, by VASP, on the structure that r²SCAN gave: 3.96 eV, indirect, from a point near k = (0, 0.33, 0) to Γ. At their nearest, the two edges' k-points lie 0.25 Å⁻¹ apart. The least direct gap is 3.99 eV, at a point near k = (0, 0.26, 0). Here k is in the reciprocal axes of the conventional cell.", "The potential's strength c, which follows from the cell's mean of |∇ρ|/ρ, is 1.43. Becke and Johnson's own potential has c = 1.", "Band gap in r²SCAN itself, by our DFT code in the ground state: 3.82 eV, indirect, from a point near k = (0, 0.33, 0) to Γ."]}, "run_times": {"this_calculation": ["VASP, mBJ ground state and band-edge search (22 atoms, 36 k-points): 7.8 min on 16 vCPUs (AMD EPYC)."]}}